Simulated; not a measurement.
{"formula": "TaW", "space_group": "P4/nmm", "property": "surface energy and work function", "of": {"face": "(1 0 0)", "termination": "TaW, with TaW at 1.60 Å beneath it as cut"}, "method": {"name": "r²SCAN on a slab", "program": "dft", "known_error": "In our r²SCAN tests, work functions were 0.2 eV too low on average and up to 0.7 (37 faces of 16 crystals), and five elements' mean surface energies within 21% of measurement; compounds' are untested."}, "notes": ["The surface stress is rough: in our test on one face of a metal, it went from 0.8 to 1.9 N/m with the mesh and the thickness.", "The cut breaks 19.1 Ta–Ta (2.85 to 3.21 Å), 19.1 Ta–W (2.80 Å) and 19.1 W–W (2.74 to 3.21 Å) bonds per nm², for the two new faces together.", "The slab is bare and stoichiometric. A learned potential (PET-OMat) chose its cut and starting positions, from which r²SCAN relaxed it. A reconstruction may have been missed, and no other thickness was tried.", "The values leave out spin–orbit coupling."], "values": {"surface_energy_J_per_m2": 3.69, "work_function_eV": 4.04, "tensile_surface_stress_averaged_over_directions_N_per_m": 2.6, "outer_atoms_move_out_from_slab_middle_A": {"Ta": -0.05, "W": -0.16}}, "structure": {"origin_choice": 2, "cell": {"a": 3.208, "c": 6.541}, "sites": [["Ta", "2c", 0.25, 0.25, 0.1316], ["W", "2c", 0.25, 0.25, 0.6177]], "relaxed_in": "r²SCAN", "starting_structure": "a calculated one from the Alexandria database", "slab": {"atoms": 20, "thickness_A": 16.0, "surface_cell": {"a": 3.21, "b": 6.54, "gamma": 90.0}}}, "ground_state": {"method": "r²SCAN", "program": "dft", "energy_above_hull_meV_per_atom": 24, "magnetic_order": "none"}, "notes_on_the_results": {"notes": ["Another cut of this face gives 3.66 J/m².", "The remaining notes are on the crystal's structure and ground state.", "The crystal lies 24 meV per atom above another structure of this formula, one from OQMD in space group Imma."]}, "run_times": {"this_property": ["The learned potential PET-OMat, first guess at the structure, which DFT may not use (4 atoms): 7 s on 4 vCPUs (AMD EPYC).", "The learned potential PET-OMat, screening and relaxations of candidate slabs, 3 runs (at most 112 atoms): from 15 s (1 face) to 88 s (14 faces) on 16 vCPUs (AMD EPYC), summing to 2.0 min.", "r²SCAN relaxation in a fixed cell, 3 runs (cell with vacuum): from 16 s (20 atoms, 72 k-points, 7 steps) to 94 s (40 atoms, 36 k-points, 6 steps) on 16 vCPUs, summing to 3.0 min.", "r²SCAN relaxation in a fixed cell (8 atoms, 144 k-points, cell with vacuum, 5 steps): 25 s on 4 vCPUs (Intel Xeon).", "r²SCAN single point, 3 runs (cell with vacuum): from 39 s (20 atoms, 153 k-points) to 2.1 min (40 atoms, 85 k-points) on 16 vCPUs (Intel Xeon), summing to 3.8 min.", "r²SCAN single point, 5 runs: from 17 s (4 atoms, 2,890 k-points) to 44 s (8 atoms, 1,785 k-points) on 4 vCPUs (Intel Xeon), summing to 2.5 min.", "Together these used 2.6 vCPU-hours.", "These runs were for 4 cuts of its faces together."]}}